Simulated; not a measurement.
{"formula": "CaZr4S8", "space_group": "R-3m", "property": "band gap", "method": {"name": "HSE06, without phonons or spin–orbit coupling", "program": "dft", "known_error": "In our tests HSE06 closed several narrow gaps, of up to 0.3 eV, and an optical one of 0.75 eV. A zero can also be false where the real crystal has a lower symmetry."}, "notes": ["The calculation keeps the crystal's symmetry, so it could miss a gap that needs orbitals or charges to order, or atoms to pair."], "structure": {"cell": {"a": 7.305, "c": 19.978}, "sites": [["Ca", "3a", 0, 0, 0], ["Zr", "3b", 0, 0, 0.5], ["Zr", "9d", 0.5, 0, 0.5], ["S", "6c", 0, 0, 0.2399], ["S", "18h", 0.1655, 0.8345, 0.5757]], "relaxed_in": "r²SCAN", "starting_structure": "a guess, made by putting other elements into another crystal's structure, and relaxing or resizing it with learned potentials"}, "values": {"band_gap_eV": 0.0}, "ground_state": {"method": "r²SCAN", "program": "dft", "energy_above_hull_meV_per_atom": 0, "band_gap_eV": 0.0, "magnetic_order": "none"}, "run_times": {"this_property": ["HSE06 single point with band energies (13 atoms, 4×4×4 k-mesh, bands at 3 k-points): 68 s on 16 vCPUs (AMD EPYC)."]}}